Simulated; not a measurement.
{"formula": "V6PtGe", "space_group": "Pm-3", "property": "a calculation that gave no result", "of": {"calculation": "magnetocrystalline anisotropy", "settings": {"functional": "r2SCAN", "self-consistent": false}}, "method": {"name": "magnetocrystalline anisotropy, for the crystal as relaxed in r²SCAN", "program": "dft"}, "caution": "The crystal's structure or ground state is in some doubt; see the notes after the results.", "structure": {"cell": {"a": 4.774}, "sites": [["V", "6f", 0.2498, 0, 0.5], ["Pt", "1a", 0, 0, 0], ["Ge", "1b", 0.5, 0.5, 0.5]], "relaxed_in": "r²SCAN", "starting_structure": "a calculated one, made by putting other elements into a structure from the Materials Project or the Crystallography Open Database and relaxing it with the learned potential PET-OMat"}, "ground_state": {"method": "r²SCAN", "program": "dft", "energy_above_hull_meV_per_atom": 17, "magnetic_order": "antiferromagnetic", "kind_of_order_is_decided_in_this_method": false}, "notes_on_the_results": {"notes": ["The anisotropy is not settled, since spin–orbit coupling cants the spins or mixes the levels too strongly for second variation to hold. Second variation gives K = 0.50 MJ/m³, which isn't given as a value. Spin–orbit coupling is added to the collinear state by second variation. In r²SCAN the spin moments within atomic spheres are V ±0.54 μB. The finest k-mesh has 11,664 points, with 70 empty bands and a smearing of 0.1 eV.", "The remaining notes are on the crystal's structure and ground state.", "The magnetic order is undecided, since the lowest states are too close to rank with confidence. DFT often gives a metal weak moments that the real one lacks, so this one's may not be real.", "In its magnetic order, a distortion strains the crystal by up to 0.3% and shifts atoms by up to 0.01 Å, which is averaged out in the structure that is given."]}, "run_times": {"this_calculation": ["r²SCAN single point with force-theorem magnetic anisotropy, 3 runs (8 atoms, 432 k-points, spin-polarised): from 69 s to 7.8 min (11,664-point k-mesh for the non-self-consistent bands) on 16 vCPUs (AMD EPYC), summing to 12 min.", "pymatgen, Ewald sums of magnetic dipoles: 1 s on 4 vCPUs (AMD EPYC).", "Together these used 3.3 vCPU-hours."]}}